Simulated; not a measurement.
{"formula": "AgBr", "space_group": "Fm-3m", "property": "the electronic permittivity and Born charges in a chosen functional, on the same structure", "method": {"name": "the electrons' response, starting from the crystal as relaxed in r²SCAN", "program": "our DFT code", "settings": {"functional": "r2scan"}, "run_in": "r²SCAN", "as_run": ["Our DFT code calculated the response to a field by perturbation theory in r²SCAN, on the structure from r²SCAN."], "by_quantity": ["birefringence: r²SCAN, on the structure from r²SCAN, of the electrons alone, at long wavelengths; in size", "electronic permittivity: r²SCAN, on the structure from r²SCAN", "refractive index: r²SCAN, on the structure from r²SCAN, of the electrons alone, at long wavelengths"], "in_general": "Perturbation theory in the chosen functional, with no U, gives the electrons' response to a uniform field, with local fields and exchange and correlation. The structure and magnetic order stay the ground state's, so a difference between functionals is the electrons' alone. Against about 20 crystals' measurements, the mean permittivity in PBEsol was typically 10% high, in r²SCAN 4% high and in HSE06 2% off, more at narrow gaps. Our DFT code, or in a repeat VASP, gives the permittivity and the Born charges, and our own scripts impose the crystal's symmetry and the charges' sum rule, and take square roots for the indices."}, "notes": ["Our DFT code calculated the response to a field by perturbation theory in r²SCAN, on the structure from r²SCAN."], "values": {"electronic_permittivity_in_r²SCAN": 5.22, "refractive_index_in_r²SCAN": 2.286, "birefringence_in_r²SCAN": 0}, "structure": {"cell": {"a": 5.785}, "sites": [["Ag", "4a", 0, 0, 0], ["Br", "4b", 0.5, 0.5, 0.5]], "relaxed_in": "r²SCAN", "starting_structure": "a measured one from the Crystallography Open Database"}, "notes_on_the_results": {"notes": ["Electronic permittivity ε∞, with the ions held: 5.22. Well below the gap and above the vibrations, the mean gives a refractive index of 2.286.", "Born charges in e, as means over directions: Ag +1.48, Br −1.48."]}, "run_times": {"this_calculation": ["Our DFT code, r²SCAN single point (2 atoms, 6×6×6 k-mesh): 1 s on 4 vCPUs (Intel Xeon).", "Our DFT code, r²SCAN DFPT permittivity and Born charges with their ground state (2 atoms, 6×6×6 k-mesh, 6×6×6 k-mesh for the field's response in a reduced basis): 14 s on 4 vCPUs (Intel Xeon).", "Together these used 60 vCPU-seconds."]}}